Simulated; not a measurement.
{"formula": "Zr13Co2", "space_group": "P-1", "property": "relaxed structure and formation energy", "method": {"name": "r²SCAN", "program": "dft", "known_error": "On alloys and other crystals with few anions or none in our tests, it missed measured formation enthalpies by 0.05 eV per atom and volumes by 1.5% on average. Its competing phases and elements may have used any of our builds. Put on one zero, their energies agreed within 0.13 meV per atom in nine of ten, but about one magnetic run in fifty ended in another state."}, "notes": ["The hull is built from a list of measured and predicted phases of these elements, in the same method. Most of those were relaxed by a learned potential and then loosely by DFT, which in a few left the potential's cell as it was.", "In our tests the cohesive energies of 22 transition metals missed by 0.4 eV per atom on average, and a compound carries its elements' errors in proportion.", "The states at the Fermi level are averaged over about 0.1 eV.", "A label such as Zr1 counts that element's sites, in the structure's order.", "The formation energy is relative to ω-Zr (lower in r²SCAN than its usual form) and ferromagnetic fcc Co (lower in r²SCAN than its usual form).", "Our list of phases has no other structure of this formula, so none was compared.", "r²SCAN puts the magnetic metals Cr, Fe and Co too low in energy beside many of their compounds, so one that has been made can seem unstable, most of all where that element is among its competing phases. In our tests, the formation energies of CoSb, Co₂P, Zr₂Co, HfCo₂, FeGe, FeSi and Cr₃Si lay about 0.1 to 0.2 eV per atom above measured ones, but those of Pt's alloys with Cr or Fe (CrPt₃, FePt, FePt₃ and Fe₃Pt) lay about as far below."], "values": {"formation_energy_eV_per_atom": 0.001, "energy_above_hull_meV_per_atom": 85, "cohesive_energy_eV_per_atom": 5.56, "band_gap_eV": 0.0, "states_at_fermi_level_per_eV_per_atom": 0.99, "unenhanced_sommerfeld_coefficient_mJ_per_K2_per_mol_of_atoms": 2.34, "density_g_per_cm3": 6.66, "volume_Å3_per_atom": 21.66, "magnetic_order": "none", "dimensions_of_bonding": 3, "is_polar": false, "nearest_neighbours_Å": {"Zr–Co": 2.51, "Zr–Zr": 2.99}, "neighbours": {"Zr1": "2 Co at 2.57 Å (180° apart) and 10 Zr at 3.07 to 3.44 Å", "Zr2": "1 Co at 2.63 Å and 11 Zr at 3.06 to 3.50 Å", "Zr3": "12 Zr at 2.99 to 3.66 Å [distorted anticuboctahedron]", "Zr4": "1 Co at 2.51 Å and 12 Zr at 3.03 to 3.63 Å", "Zr5": "3 Co (1 at 2.55, 1 at 2.70 and 1 at 3.26 Å, the nearest two 107° apart) and 11 Zr at 3.13 to 3.66 Å", "Zr6": "12 Zr at 2.99 to 3.64 Å and 1 Co at 3.24 Å", "Zr7": "2 Co at 2.56 and 3.16 Å and 11 Zr at 3.01 to 3.66 Å", "Co": "9 Zr (6 at 2.51 to 2.70 and 3 at 3.16 to 3.26 Å)"}, "lowest_mixture_of_other_formulas": [{"formula": "Zr", "share_of_atoms": 0.733}, {"formula": "ZrCo", "space_group": "Pm-3m", "share_of_atoms": 0.267, "formation_energy_eV_per_atom": -0.318, "structure_is_from": "the Materials Project"}], "energy_above_that_mixture_meV_per_atom": 85}, "structure": {"cell": {"a": 5.697, "b": 5.942, "c": 9.773, "alpha": 96.95, "beta": 98.13, "gamma": 90.8}, "sites": [["Zr", "1a", 0, 0, 0], ["Zr", "2i", 0.0938, 0.9252, 0.319], ["Zr", "2i", 0.2063, 0.6695, 0.5728], ["Zr", "2i", 0.2296, 0.42, 0.2605], ["Zr", "2i", 0.2658, 0.4221, 0.9007], ["Zr", "2i", 0.3861, 0.2007, 0.5859], ["Zr", "2i", 0.4315, 0.9235, 0.8469], ["Co", "2i", 0.2905, 0.7248, 0.1112]], "relaxed_in": "r²SCAN", "before_relaxation": {"source": "a calculated one from the Alexandria database", "space_group": "P-1", "cell": {"a": 5.698, "b": 5.963, "c": 9.758, "alpha": 96.39, "beta": 98.29, "gamma": 90.82}, "sites": [["Zr", "1a", 0, 0, 0], ["Zr", "2i", 0.0885, 0.9233, 0.3198], ["Zr", "2i", 0.2038, 0.6658, 0.5729], ["Zr", "2i", 0.2319, 0.4159, 0.262], ["Zr", "2i", 0.2629, 0.4208, 0.8998], ["Zr", "2i", 0.3885, 0.1981, 0.5848], ["Zr", "2i", 0.4277, 0.9208, 0.8465], ["Co", "2i", 0.292, 0.7244, 0.1108]]}}, "notes_on_the_results": {"notes": ["DFT reaches this structure both by itself and after a learned potential has taken the relaxation's first steps. No distortion of lower symmetry was looked for, except any that an order of spins or orbitals brings, so the crystal may be unstable against one.", "No lower state came from starting with parallel or opposed spins."]}, "run_times": {"relaxation_and_ground_state": ["The learned potential PET-OMat, first guess at the structure, which DFT may not use (15 atoms): 21 s on 4 vCPUs (AMD EPYC).", "r²SCAN single point, 15 runs (15 atoms): from 10 s (32 k-points, spin-polarised) to 54 s (108 k-points, spin-polarised, light settings) on 16 vCPUs, summing to 8.5 min.", "r²SCAN relaxation, 2 runs (15 atoms): 12 s (60 k-points, 5 steps) and 50 s (120 k-points, 11 steps) on 16 vCPUs (AMD EPYC).", "r²SCAN single point with band energies (15 atoms, 160 k-points, bands at 414 k-points): 26 s on 16 vCPUs (AMD EPYC).", "Together these used 2.7 vCPU-hours."]}}